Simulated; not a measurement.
{"formula": "CaEu(OH)2Br2", "space_group": "P3m1", "property": "refractive index and optical absorption", "method": {"name": "r²SCAN by independent particles, moved to HSE06's gap, without excitons, local fields, phonons or spin–orbit coupling", "program": "dft", "known_error": "We have no test on magnets, and in our tests on 54 other crystals with direct gaps over 1.2 eV, it missed the refractive index measured below the gap by 3% on average."}, "notes": ["The onsets share the error of HSE06's gap. In our tests on three rock-salt chalcogenides of divalent europium, HSE06's gap was 1 to 1.5 eV narrower than the measured one, and we have no test on its other compounds.", "The remaining notes are on the crystal's structure and ground state.", "r²SCAN can make the volume of a compound of divalent Eu 5% too small.", "r²SCAN puts europium's filled 4f states too high, so the real gap may be much wider than r²SCAN's.", "r²SCAN can choose the wrong magnetic order, or give one to a crystal that really has none."], "caution": "Some of these results are doubtful; see the notes after them.", "values": {"refractive_index_at_long_wavelengths": 1.78, "electronic_permittivity": 3.17, "refractive_index_at_589_nm": 1.83, "refractive_index_at_589_nm_by_polarisation": {"across c": 1.84, "along c": 1.81}, "birefringence_at_long_wavelengths": 0.016, "birefringence_at_589_nm": 0.037, "abbe_number": 17, "onset_of_direct_absorption_at_1_per_μm_eV": 3.35, "onset_above_band_gap_eV": 0.71, "onset_of_direct_absorption_at_10_per_μm_eV": 3.42, "direct_absorption_at_589_nm_per_μm": 0, "efficiency_of_an_ideal_solar_cell_0.5_μm_thick_by_direct_absorption_percent": 2.2}, "structure": {"cell": {"a": 4.036, "c": 10.443}, "sites": [["Ca", "1a", 0, 0, 0], ["Eu", "1b", "1/3", "2/3", 0.5005], ["O", "1c", "2/3", "1/3", 0.0541], ["O", "1c", "2/3", "1/3", 0.5673], ["H", "1c", "2/3", "1/3", 0.1468], ["H", "1c", "2/3", "1/3", 0.66], ["Br", "1a", 0, 0, 0.3006], ["Br", "1b", "1/3", "2/3", 0.8127]], "relaxed_in": "r²SCAN", "starting_structure": "a calculated one from the Open Quantum Materials Database"}, "ground_state": {"method": "r²SCAN", "program": "dft", "energy_above_hull_meV_per_atom": 3, "magnetic_order": "ferromagnetic", "kind_of_order_is_decided_in_this_method": false}, "notes_on_the_results": {"notes": ["Every transition is moved up by 1.77 eV, which makes the least direct gap 2.81 eV, as in HSE06. The band gap in HSE06 is 2.64 eV, and without phonons nothing is absorbed between the two.", "The transition across r²SCAN's least direct gap, at Γ, is weak: its Kane energy 2|p|²/m is 0.02 eV, as a mean over polarisations (0.04 across c and 0.00 along c). That is summed over the 2 transitions within about 0.03 eV of the lowest. No transition at that point up to 3.0 eV higher has a mean Kane energy of 1 eV.", "Direct absorption that is under 1 per μm, but can still matter in a thick piece, begins at the least direct gap of 2.81 eV.", "Some polarisation reaches 1 per μm at 3.35 eV, and at 3.45 eV all of them do, a spread of 0.10 eV. By axis, it is first reached at 3.35 eV across c and 3.45 eV along c.", "Up to 10 eV, the mean ε₂, smoothed by 0.1 eV, has peaks of 2.3 at 3.5 eV, 0.77 at 4.7 eV and 5.7 at 9.5 eV.", "Sunlight (AM1.5G) offers 4.6 mA/cm² above the band gap of 2.64 eV, of which a film 500 nm thick on a mirror, with no reflection at its front, absorbs 1.0 by direct transitions. With only the radiative loss of a perfect absorber with that gap, a film's efficiency would be 2.2%. That is as uncertain as the absorption near the edge.", "The shift exceeds the gap that it corrects, so the strength of the absorption near the edge is uncertain. Where that absorption is strong, the index is uncertain too, even at long wavelengths. In a magnet one shift for all transitions is crude, and those within an ion's own shell, which colour many such crystals, are missing. r²SCAN misplaces the f levels of Eu, so the transitions from or to them are unreliable.", "The remaining notes are on the crystal's structure and ground state.", "The magnetic order is undecided, since the lowest states are too close to rank with confidence.", "The gap depends on the order: in r²SCAN and on the same k-points, another state, with opposed spins and no net moment, has a gap that is 0.06 eV wider."]}, "run_times": {"this_property": ["HSE06 single point with band energies (8 atoms, 50 k-points, bands at 4 k-points, spin-polarised): 52 s on 16 vCPUs (Intel Xeon).", "r²SCAN single point with independent-particle optics (8 atoms, 324 k-points, 78 bands, k·p interpolation between the k-points, spin-polarised): 91 s on 4 vCPUs (Intel Xeon).", "r²SCAN single point with independent-particle optics (8 atoms, 324 k-points, 1 k-point for the optics, 29 empty bands, spin-polarised): 76 s on 4 vCPUs (Intel Xeon).", "Together these used 25 vCPU-minutes."]}}